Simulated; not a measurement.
{"formula": "PtAu2Zn8", "space_group": "C2/m", "property": "relaxed structure and formation energy", "method": {"name": "r²SCAN", "program": "dft", "known_error": "On alloys and other crystals with few anions or none in our tests, it missed measured formation enthalpies by 0.05 eV per atom and volumes by 1.5% on average. Its competing phases and elements may have used any of our builds. Put on one zero, their energies agreed within 0.13 meV per atom in nine of ten, but about one magnetic run in fifty ended in another state."}, "notes": ["A learned potential took the relaxation's first steps, and DFT finished it. No distortion of lower symmetry was looked for, except any that an order of spins or orbitals brings, so the crystal may be unstable against one.", "The values with spin–orbit coupling rest on a further run, with no atom moved. All the others leave it out.", "The hull is built from a list of measured and predicted phases of these elements, in the same method. Most of those were relaxed by a learned potential and then loosely by DFT, which in a few left the potential's cell as it was.", "In our tests the cohesive energies of 22 transition metals missed by 0.4 eV per atom on average, and a compound carries its elements' errors in proportion.", "The states at the Fermi level are averaged over about 0.1 eV.", "A label such as Zn1 counts that element's sites, in the structure's order.", "The formation energy is relative to fcc Pt, fcc Au and hcp Zn.", "Our list of phases has no other structure of this formula, so none was compared."], "structure": {"cell": {"a": 17.256, "b": 4.357, "c": 4.66, "beta": 103.86}, "sites": [["Pt", "2a", 0, 0, 0], ["Au", "4i", 0.3308, 0, 0.2355], ["Zn", "4i", 0.076, 0, 0.5545], ["Zn", "4i", 0.1586, 0, 0.0994], ["Zn", "4i", 0.2512, 0, 0.6642], ["Zn", "4i", 0.4237, 0, 0.8197]], "relaxed_in": "r²SCAN", "before_relaxation": {"source": "a calculated one from the Alexandria database", "space_group": "C2/m", "cell": {"a": 17.633, "b": 4.397, "c": 4.735, "beta": 104.55}, "sites": [["Pt", "2a", 0, 0, 0], ["Au", "4i", 0.3303, 0, 0.232], ["Zn", "4i", 0.0751, 0, 0.5558], ["Zn", "4i", 0.1583, 0, 0.1006], ["Zn", "4i", 0.2518, 0, 0.6614], ["Zn", "4i", 0.4238, 0, 0.8191]]}}, "values": {"formation_energy_eV_per_atom": -0.248, "energy_above_hull_meV_per_atom": 32, "cohesive_energy_eV_per_atom": 2.46, "band_gap_eV": 0.0, "states_at_fermi_level_per_eV_per_atom": 0.28, "unenhanced_sommerfeld_coefficient_mJ_per_K2_per_mol_of_atoms": 0.67, "density_g_per_cm3": 10.86, "volume_Å3_per_atom": 15.46, "magnetic_order": "none", "formation_energy_with_spin_orbit_eV_per_atom": -0.25, "band_gap_with_spin_orbit_eV": 0.0, "states_at_fermi_level_with_spin_orbit_per_eV_per_atom": 0.28, "dimensions_of_bonding": 3, "is_polar": false, "nearest_neighbours_Å": {"Zn–Zn": 2.55, "Pt–Zn": 2.58, "Au–Zn": 2.68}, "neighbours": {"Pt": "10 Zn at 2.58 to 2.71 Å", "Au": "11 Zn at 2.68 to 2.88 Å", "Zn1": "6 Zn at 2.55 to 2.94 Å, 2 Pt at 2.60 and 2.71 Å and 2 Au at 2.75 Å", "Zn2": "8 Zn at 2.60 to 2.87 Å, 1 Pt at 2.66 Å and 3 Au (2 at 2.71 and 1 at 2.88 Å) [anticuboctahedron]", "Zn3": "8 Zn at 2.66 to 2.94 Å and 4 Au (1 at 2.68, 1 at 2.69 and 2 at 2.70 Å) [anticuboctahedron]", "Zn4": "2 Pt at 2.58 Å, 6 Zn at 2.68 to 2.89 Å and 2 Au at 2.80 and 2.81 Å"}, "shortest_distances_of_other_pairs_Å": {"Au–Au": 3.79}, "lowest_mixture_of_other_formulas": [{"formula": "AuZn3", "space_group": "Pm-3n", "share_of_atoms": 0.485, "formation_energy_eV_per_atom": -0.18, "structure_is_from": "the Materials Project"}, {"formula": "PtZn3", "space_group": "I4/mmm", "share_of_atoms": 0.364, "formation_energy_eV_per_atom": -0.441, "structure_is_from": "the Materials Project"}, {"formula": "Au2Zn3", "space_group": "Cmcm", "share_of_atoms": 0.151, "formation_energy_eV_per_atom": -0.211, "structure_is_from": "Alexandria"}], "energy_above_that_mixture_meV_per_atom": 32}, "notes_on_the_results": {"notes": ["No lower state came from starting with parallel spins."]}, "run_times": {"relaxation_and_ground_state": ["The learned potential PET-MAD, first guess at the structure, which DFT may not use (11 atoms): 16 s on 4 vCPUs (AMD EPYC).", "r²SCAN single point, 2 runs (11 atoms): 14 s (216 k-points, light settings) and 17 s (60 k-points, spin-polarised) on 4 vCPUs (AMD EPYC).", "r²SCAN single point, 3 runs (11 atoms): from 10 s (216 k-points, spin-polarised, light settings) to 17 s (512 k-points) on 16 vCPUs (AMD EPYC), summing to 37 s.", "r²SCAN relaxation (11 atoms, 243 k-points, 6 steps): 17 s on 16 vCPUs (AMD EPYC).", "r²SCAN single point with band energies (11 atoms, 280 k-points, bands at 368 k-points): 13 s on 16 vCPUs (AMD EPYC).", "r²SCAN single point with density of states (11 atoms, 144 k-points, 1,152-point k-mesh for the density of states): 24 s on 16 vCPUs (AMD EPYC).", "r²SCAN+SOC single point with density of states (11 atoms, 144 k-points, 1,152-point k-mesh for the density of states): 53 s on 16 vCPUs (AMD EPYC).", "Together these used 42 vCPU-minutes."]}}